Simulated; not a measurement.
{"formula": "Rb2Mg2SeS2", "space_group": "C2/m", "property": "effective masses", "method": {"name": "r²SCAN+rVV10 without spin–orbit coupling or phonons, as the bare bands' conductivity masses, averaged over each edge's carriers at 300 K", "program": "The DFT code and BoltzTraP2 26.3.1", "known_error": "In our tests against HSE06 with spin–orbit coupling, r²SCAN's mean masses were 8% off for the electrons of 12 semiconductors and 13% off for the holes of nine, which were mostly too light."}, "notes": ["A carrier's mass is the harmonic mean over directions.", "The distance to the next band is the least at one k-point, among the states within 0.1 eV of the edge.", "Coordinates of k are in the reciprocal axes of the conventional cell.", "The remaining notes are on the crystal's structure and ground state.", "The gap in r²SCAN+rVV10 is typically 20 to 30% too narrow, by our tests."], "structure": {"cell": {"a": 14.156, "b": 4.115, "c": 8.416, "beta": 125.59}, "sites": [["Rb", "4i", 0.438, 0, 0.6415], ["Mg", "4i", 0.1969, 0, 0.0729], ["Se", "2a", 0, 0, 0], ["S", "4i", 0.1863, 0, 0.765]], "relaxed_in": "r²SCAN+rVV10", "starting_structure": "a calculated one from the Alexandria database"}, "values": {"electron_mass_mₑ": 0.33, "electron_masses_by_direction_mₑ": {"along a": 0.29, "normal to the ab plane": 0.35, "along b": 0.36}, "electron_density_of_states_mass_mₑ": 0.32, "effective_density_of_conduction_states_at_300_K_per_cm3": 4.6e+18, "conduction_bottom_at": "Γ", "distance_to_the_next_conduction_band_eV": 1.65, "hole_mass_mₑ": 1.4, "hole_masses_by_direction_mₑ": {"along b": 0.48, "at 11° from a": 19, "at 11° from the normal to the ab plane": 31}, "hole_density_of_states_mass_mₑ": 3.8, "effective_density_of_valence_states_at_300_K_per_cm3": 1.9e+20, "valence_top_at": "zone-boundary point k = (1, 0, −0.5)", "distance_to_the_next_valence_band_eV": 0.74}, "ground_state": {"method": "r²SCAN+rVV10", "program": "dft", "energy_above_hull_meV_per_atom": 44, "magnetic_order": "none"}, "run_times": {"this_property": ["r²SCAN+rVV10 single point with band energies (7 atoms, 48 k-points, bands at 72 k-points): 16 s on 4 vCPUs (Intel Xeon).", "r²SCAN+rVV10 single point with band energies, 5 runs (7 atoms, 48 k-points): from 6 s (bands at 210 k-points) to 8 s (bands at 320 k-points) on 16 vCPUs (Intel Xeon), summing to 38 s.", "BoltzTraP2, band interpolation and Boltzmann transport (7 atoms, 2 bands, 594 irreducible k-points): 25 s on 4 vCPUs (Intel Xeon).", "Together these used 13 vCPU-minutes."]}}